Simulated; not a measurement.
{"formula": "BeSe", "space_group": "F-43m", "property": "self-trapping of a carrier as a small polaron", "of": {"carrier": "electron"}, "method": {"name": "r²SCAN supercell at one k-point, searched from several distortions in PBEsol, with the carrier's self-interaction avoided by taking its energy from an orbital of the distorted, neutral cell and its forces from a run with a twentieth of it", "program": "VASP 6.6.1, with our DFT code for the permittivities", "known_error": "In 34 cases in oxides and halides, of which only three were free holes, it agreed with measurement on whether a carrier traps itself."}, "notes": ["A starting distortion around a single atom was calculated for Be, and for no other element.", "The remaining notes are on the crystal's structure and ground state.", "The gap in r²SCAN is typically 20 to 30% too narrow, by our tests."], "values": {"trapping_energy_eV": 0.0}, "structure": {"cell": {"a": 5.162}, "sites": [["Be", "4a", 0, 0, 0], ["Se", "4c", 0.25, 0.25, 0.25]], "relaxed_in": "r²SCAN", "starting_structure": "a calculated one from the Materials Project"}, "ground_state": {"method": "r²SCAN", "program": "our DFT code", "energy_above_hull_meV_per_atom": 0, "magnetic_order": "none"}, "notes_on_the_results": {"notes": ["The supercell has 54 atoms, and its images lie 11.0 Å apart. In that cell, at one mean-value k-point, away from Γ, VASP relaxed two starting distortions with PBEsol, in which none bound the electron, and then the likeliest of them with r²SCAN. In r²SCAN, at that k-point, the undistorted cell's lowest empty orbital is 50% on Se and 50% on Be, counting only what lies within spheres about the atoms, which would miss much of it if it is s-like.", "No self-trapped electron was found. From the likeliest starting structure it spread too far to count as localised in both functionals, even when the forces that it exerts on the atoms were artificially increased. So the trapping energy is given as 0. A large polaron, wider than the cell, isn't ruled out."]}, "run_times": {"this_property": ["Our DFT code, r²SCAN single point (2 atoms, 7×7×7 k-mesh): 6 s on 4 vCPUs (Intel Xeon).", "Our DFT code, r²SCAN DFPT Γ-point phonons, permittivity and Born charges with their ground state (2 atoms, 7×7×7 k-mesh, 7×7×7 k-mesh for the density and further k-points of its own for the field's response): 4 s on 4 vCPUs (AMD EPYC)."]}}